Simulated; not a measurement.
{"formula": "La3C3Cl2", "space_group": "P2_1/c", "property": "relaxed structure and formation energy", "method": {"name": "r²SCAN", "program": "dft", "known_error": "On compounds other than oxides and halides in our tests, it missed measured formation enthalpies by 0.06 eV per atom and volumes by 1.6% on average. Its competing phases and elements may have used any of our builds. Put on one zero, their energies agreed within 0.13 meV per atom in nine of ten, but about one magnetic run in fifty ended in another state."}, "notes": ["A learned potential took the relaxation's first steps, and DFT finished it. No distortion of lower symmetry was looked for, except any that an order of spins or orbitals brings, so the crystal may be unstable against one.", "The hull is built from a list of measured and predicted phases of these elements, in the same method. Most of those were relaxed by a learned potential and then loosely by DFT, which in a few left the potential's cell as it was.", "The states at the Fermi level are averaged over about 0.1 eV.", "A label such as La1 counts that element's sites, in the structure's order.", "The formation energy is relative to double hcp La, graphite and Cl₂ molecules.", "Our list of phases has no other structure of this formula, so none was compared."], "structure": {"cell": {"a": 7.8, "b": 12.947, "c": 6.974, "beta": 104.27}, "sites": [["La", "4e", 0.1183, 0.1785, 0.3657], ["La", "4e", 0.1907, 0.0072, 0.8766], ["La", "4e", 0.2652, 0.6507, 0.8639], ["C", "4e", 0.0051, 0.6324, 0.5278], ["C", "4e", 0.0585, 0.5295, 0.9712], ["C", "4e", 0.1133, 0.7043, 0.4784], ["Cl", "4e", 0.3846, 0.1856, 0.7631], ["Cl", "4e", 0.4494, 0.0574, 0.2622]], "relaxed_in": "r²SCAN", "before_relaxation": {"source": "a calculated one from the Materials Project", "space_group": "P2_1/c", "cell": {"a": 7.83, "b": 12.906, "c": 6.991, "beta": 104.68}, "sites": [["La", "4e", 0.119, 0.1788, 0.3683], ["La", "4e", 0.1904, 0.0077, 0.8757], ["La", "4e", 0.2643, 0.6502, 0.8631], ["C", "4e", 0.0052, 0.632, 0.5251], ["C", "4e", 0.0587, 0.53, 0.9712], ["C", "4e", 0.1139, 0.7042, 0.4765], ["Cl", "4e", 0.3857, 0.1862, 0.7682], ["Cl", "4e", 0.4499, 0.057, 0.2623]]}}, "values": {"formation_energy_eV_per_atom": -1.299, "energy_above_hull_meV_per_atom": 0, "cohesive_energy_eV_per_atom": 5.95, "band_gap_eV": 0.0, "states_at_fermi_level_per_eV_per_atom": 0.32, "unenhanced_sommerfeld_coefficient_mJ_per_K2_per_mol_of_atoms": 0.75, "density_g_per_cm3": 5.1, "volume_Å3_per_atom": 21.33, "magnetic_order": "none", "dimensions_of_bonding": 3, "is_polar": false, "nearest_neighbours_Å": {"C–C": 1.33, "La–C": 2.43, "La–Cl": 2.94}, "neighbours": {"La1": "6 C at 2.65 to 2.86 Å, 3 Cl (1 at 2.94, 1 at 3.03 and 1 at 3.25 Å) and 1 La at 3.53 Å", "La2": "5 C at 2.43 to 2.93 Å, 3 Cl (1 at 2.97, 1 at 3.01 and 1 at 3.29 Å) and 1 La at 3.53 Å", "La3": "4 C at 2.46 to 2.75 Å, 4 Cl (3 at 3.11 to 3.22 and 1 at 3.90 Å) and 4 La at 3.75 to 4.00 Å [2 more C at 3.80 to 3.82 Å]", "C1, C2 and C3": "1 C at 1.33 to 1.36 Å and 5 La at 2.43 to 2.93 Å", "Cl1": "5 La (4 at 2.94 to 3.11 and 1 at 3.90 Å)", "Cl2": "5 La at 3.01 to 3.29 Å"}, "lowest_mixture_of_other_formulas": [{"formula": "La2C2Cl", "space_group": "C2/c", "share_of_atoms": 0.817, "formation_energy_eV_per_atom": -1.157, "structure_is_from": "the Materials Project"}, {"formula": "La5C2Cl9", "space_group": "P-1", "share_of_atoms": 0.154, "formation_energy_eV_per_atom": -2.296, "structure_is_from": "the Materials Project"}, {"formula": "C", "share_of_atoms": 0.029}], "energy_above_that_mixture_meV_per_atom": 0}, "notes_on_the_results": {"notes": ["Its formula gives only the ratio of its atoms. Judged by their distances, some form C2 groups.", "Through its 6 C and 3 Cl, La1 shares faces with 6 La, edges with 7 La, and corners with 3 La. Through its 5 C and 3 Cl, La2 shares faces with 3 La, edges with 9 La, and corners with 4 La. Through its 4 C and 4 Cl, La3 shares faces with 3 La, edges with 9 La, and corners with 5 La.", "The relaxed crystal is itself among the listed phases, one from the Materials Project, and the Materials Project or the COD lists a sample in its space group.", "No lower state came from starting with parallel or opposed spins."]}, "run_times": {"relaxation_and_ground_state": ["The learned potential PET-MAD, first guess at the structure, which DFT may not use (32 atoms): 14 s on 4 vCPUs (AMD EPYC).", "r²SCAN single point, 15 runs: from 13 s (32 atoms, 48 k-points, light settings) to 45 s (64 atoms, 36 k-points, spin-polarised, light settings) on 16 vCPUs (AMD EPYC), summing to 7.3 min.", "r²SCAN relaxation (32 atoms, 60 k-points, 8 steps): 86 s on 16 vCPUs (Intel Xeon).", "r²SCAN single point with band energies (32 atoms, 90 k-points, bands at 146 k-points): 63 s on 16 vCPUs (AMD EPYC).", "Together these used 2.6 vCPU-hours."]}}